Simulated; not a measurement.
{"formula": "BaLa3Ru", "space_group": "Pmmm", "property": "Bader charges", "method": {"name": "r²SCAN, with Bader's analysis of the density", "program": "our DFT code", "known_error": "In our tests on over 100 crystals, our DFT code's and VASP's mean charges of an element differed by 0.01 e in the median, and by about 0.3 e at most, in perchlorates, where our DFT code's match a calculation with all the electrons."}, "notes": ["Sites are numbered by element in the order of the structure's list, and are given only where an element's atoms differ by 0.05 e or more.", "A Bader charge is not an oxidation state: in a salt it's usually smaller, and in an alloy it also counts how the atoms share the space.", "Our own script averages the atoms' charges, and gives any maximum of the density on a bond between two like atoms of a non-metal or metalloid to those atoms.", "Electrons between the atoms, as in an electride, count as an atom's unless the density has a maximum there."], "structure": {"cell": {"a": 4.232, "b": 5.666, "c": 8.415}, "sites": [["Ba", "1a", 0, 0, 0], ["La", "1c", 0, 0, 0.5], ["La", "2t", 0.5, 0.5, 0.277], ["Ru", "1g", 0, 0.5, 0.5]], "relaxed_in": "r²SCAN", "starting_structure": "a calculated one from the Open Quantum Materials Database"}, "values": {"mean_charges_e": {"Ba": 0.57, "La": 0.49, "Ru": -2.04}, "charges_of_unlike_sites_e": {"La1": 0.54, "La2": 0.46}, "mean_basin_volumes_Å3": {"Ba": 43.9, "La": 41.3, "Ru": 34.1}}, "ground_state": {"method": "r²SCAN", "program": "our DFT code", "energy_above_hull_meV_per_atom": 59, "magnetic_order": "none"}, "run_times": {"this_property": ["Our DFT code, r²SCAN single point with Bader charges (5 atoms, 420 k-points): 24 s on 4 vCPUs (AMD EPYC)."]}}